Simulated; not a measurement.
{"formula": "RhIrCl6", "space_group": "C2", "property": "spin–orbit splittings at the band edges", "method": {"name": "r²SCAN with spin–orbit coupling", "program": "dft", "known_error": "In our tests on 11 semiconductors with no atom heavier than tellurium, r²SCAN's split-off energies were typically 5% under the measured ones (in Carrier and Wei, arXiv:cond-mat/0403409), while its gaps are usually too narrow, and its spin splittings have had only one test against measurement (Sakano et al., arXiv:1205.3005)."}, "notes": ["The bands, and so the gap, were made self-consistent with spin–orbit coupling, with no atom moved.", "Coordinates of k are in the reciprocal axes of the conventional cell.", "The remaining notes are on the crystal's structure and ground state.", "In our tests on compounds of Rh, Ir, Pd, Pt or Au with oxygen or a halogen, the gap in r²SCAN+rVV10 was typically 30 to 50% narrower than HSE06's, which may itself be too wide.", "With spin–orbit coupling a gap in r²SCAN+rVV10 is usually too narrow, so it needn't be nearer the real one than the gap without."], "caution": "Some of these results are doubtful; see the notes after them.", "structure": {"cell": {"a": 5.995, "b": 10.386, "c": 5.96, "beta": 108.66}, "sites": [["Rh", "2a", 0, 0, 0], ["Ir", "2a", 0, 0.6668, 0], ["Cl", "4c", 0.2238, 0.8333, 0.2324], ["Cl", "4c", 0.2476, 0.508, 0.2307], ["Cl", "4c", 0.2479, 0.1588, 0.2308]], "relaxed_in": "r²SCAN+rVV10", "starting_structure": "a calculated one from the Open Quantum Materials Database"}, "values": {"r²SCAN_gap_without_the_coupling_eV": 1.62, "r²SCAN_gap_with_the_coupling_eV": 1.48, "valence_top_at": "near k = (0.17, 1, 0.08)", "conduction_bottom_at": "near k = (0.07, 0.95, 0.43)", "valence_spin_splitting_meV": 120, "conduction_spin_splitting_meV": 14, "conduction_spin_splitting_coefficient_α_eV_Å": 0.08}, "ground_state": {"method": "r²SCAN+rVV10", "program": "dft", "energy_above_hull_meV_per_atom": 0, "magnetic_order": "none"}, "notes_on_the_results": {"notes": ["r²SCAN's gap with the coupling, 1.48 eV, is well under HSE06's with spin–orbit coupling, 2.62, which can make the spin splittings many times too large.", "Without the coupling, neither edge is a threefold level that lies clear of the other bands, so no split-off energy is given.", "Spins at the valence edge: the band's two branches lie 118 meV apart, with their spins roughly along [1 0 2]. The edge is a valley away from the k-points at which time reversal makes them meet, so it has no linear coefficient. Of such points the band comes nearest to the edge at the zone-boundary point k = (0, 1, 0), 29 meV lower, near which its branches part by 2αk, with α of 0.35 eV Å roughly along [1 0 0] and next to nothing across it.", "Spins at the conduction edge: the band's two branches lie 14 meV apart. The edge lies 0.095 Å⁻¹ from the zone-boundary point k = (0, 1, 0.5), where time reversal makes them meet, and 5.7 meV lower than the band there. Near that point they part by 2αk, with a linear coefficient α of 0.08 eV Å roughly along [1 0 −1] and next to nothing across it. The spins keep mostly to one axis, roughly along [1 0 1]. Their component along it makes up 100% of their squared length, with each direction of k weighted by its splitting squared. Rashba's pattern makes up 54% of the spins' squared length, with the same weights."]}, "run_times": {"this_property": ["r²SCAN single point, 2 runs (8 atoms): 12 s (60 k-points) and 32 s (240 k-points) on 4 vCPUs (Intel Xeon).", "r²SCAN single point with band energies, 2 runs (8 atoms, 60 k-points): 15 s (bands at 10 k-points) and 28 s (bands at 94 k-points) on 4 vCPUs (Intel Xeon).", "r²SCAN+SOC single point with band energies (8 atoms, 60 k-points, with a search for the band edges over many further k-points): 13 s on 16 vCPUs (AMD EPYC).", "Together these used 9.3 vCPU-minutes."]}}